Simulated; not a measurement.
{"subject": "A step of wet etching: the Si–O bond of SiH(OH)₂–OSiH₃, attacked in water by OH⁻, with 3 further water molecules", "context": "The cluster is a free molecule that stands for one site of hydrogen silsesquioxane, with no lattice to hold it. The etchant is met in TMAH, KOH and ammonia baths. Clusters and etchants are crossed systematically, so this needn't be a workable etch, and one step's rate isn't a film's etch rate.", "cluster_smiles": "O[SiH:1](O)[O:2][SiH3]", "etchant_smiles": "[OH-:3]", "numbered_atoms": "1 is the centre, 2 leaves it, and 3 or an atom like it attacks. Protons on N, O, S and halogens are free to move, so the names are of the starting forms.", "total_charge": -1, "method": {"search": "A learned potential (OrbMol-v2), with a correction for the solvent that we fitted to DFT, searched at random for the complexes, intermediates and saddles, with protons passing directly or by way of the other molecules. It kept only paths on which the named etchant breaks the named bond, though a water may bind the centre too, and which leave the cluster's other bonds whole. So an attack by another of the molecules, on another bond or on a capping group may be faster. Most of that search ran on a quicker network that we taught to copy the potential, which then refined the lowest. All structures are closed shells, so no path by way of radicals, or of the solid's own electrons and holes, was searched.", "structures_and_vibrations": "B3LYP-D4 in PySCF, in a C-PCM continuum of water with SMD's radii (but at least 2 Å for metals), then converged the lowest candidates, followed each saddle downhill to both its ends by relaxations in short steps, and gave the vibrations, by differences of its forces. Its basis is def2-SVP on H to F, and def2-TZVP on heavier atoms without the main groups' f functions, with diffuse functions on N, chalcogens and halogens. Every structure, vibration and energy here is from DFT or beyond. ", "energies": "Final energies are single points by PySCF, in the def2-TZVPD basis with density fitting, in SMD's continuum of water at 25 °C, with SMD18's radii for Br and I and at least 2 Å for each metal. Elements past Kr have def2's scalar-relativistic core potentials, and there is no other relativity, no spin–orbit coupling and no counterpoise correction. The second continuum is C-PCM, with 1.2 times the van der Waals radii (1.32 Å for H, and at least 2.4 Å for metals) and no surface tensions. The values in a vacuum are on the same structures. There most ions with two or more negative charges don't bind their last electrons, which only the basis holds in. CCSD(T) is a composite estimate of its basis limit in a vacuum, with ωB97M-V's solvation energy added: Hartree–Fock in quadruple zeta, MP2's correlation extrapolated from triple and quadruple zeta (both by PySCF), and Psi4's DLPNO-CCSD(T) less its local MP2 in triple zeta, with its normal cut-offs, but for a tight one on pairs and looser ones on triples. The bases are jun-cc-pV(n+d)Z for H, B to F and Al to Cl, cc-pwCVnZ for the d block, and aug-cc-pwCVnZ less its highest diffuse shell for the heavier p block, with core potentials from Cu on. The d block's outer cores and the heavier p block's d shells are correlated, and other cores are frozen. On 14 small reactions of ours, the local approximation was 0.014 eV (0.6% of their mean size) from canonical CCSD(T) on average, and at most 0.04 eV (3%), and bound every complex a little too weakly.", "charges_and_bond_orders": "Charges, Wiberg's bond orders (both in intrinsic atomic orbitals) and frontier levels are ωB97M-V's in SMD. Atoms are numbered by their lines in that point's own structure, and angles are in degrees.", "free_energies": "A free energy adds to each method's energy the zero-point and thermal terms of a rigid rotor and harmonic oscillator, with Grimme's free-rotor entropy for soft modes, at 1 mol/L. Each state is the lowest arrangement that was found for it, with no symmetry number or entropy of conformers, so values are for one bond. Changes of conformer and of hydrogen bonds, the moves of protons away from an intermediate's centre or within the reactants' and products' complexes, and a metal's uptake of water are all taken to be fast.", "barriers_and_rates": "The barrier is the largest rise in free energy along the path, from the separate reactants, their complex, or any intermediate that is reached before that rise's top. B3LYP-D4, with estimated thermal terms, judges which minima off the path are so reached. But where such a minimum seemed deep enough to raise the barrier, and its way in lay within about 30 kJ/mol of that top, ωB97M-V at 25 °C settles it for all methods. Every method's barrier is along the path that is lowest by ωB97M-V, which needn't be its own lowest. Rates are Eyring's, with no tunnelling or recrossing. The continuum is that of pure water at 25 °C at every temperature, which is a rough stand-in for a hot or concentrated bath, and its own entropy is counted in the energy. Bringing molecules together costs a gas's entropy here, so a barrier from the separate reactants probably grows too fast with temperature, by roughly 15 kJ/mol in 100 K, and these rates give no reliable activation energy."}, "known_errors": "These calculations missed their check against measurements, in every method. On 31 measured rates of molecules in water, ωB97M-V's barriers are 13 kJ/mol (17%) off on average, which is over a hundredfold in rate. It orders 49 of 53 clearly different pairs of molecules' rates rightly, but its differences are about as far off as the measured ones are large. Against 19 etch rates of Si, Ge and their compounds, each taken as one site's barrier, it's 27 kJ/mol (30%) off, and orders only 16 of 21 clear pairs rightly, so it doesn't predict selectivities. Its 22 activation energies are 30 kJ/mol (51%) too low on average. No molecule tested an oxidation, fluoride's attack on Si, or any bond of Si or Ge but Si–O, and nothing tested HfO₂, ZrO₂, a low-k film or any III–V compound but AlN. For Si–O bonds, ωB97M-V's barriers are 13 kJ/mol (19%) too high on average for four methylsiloxanes with H₃O⁺ and OH⁻, but 30 (30%) too low against six etch rates of silica. Water's own path also runs in such a bath, so a barrier above water's doesn't mean that this etchant slows the step. In our own tests, three new searches in place of the one, with an earlier and less thorough way of following them up, moved 102 barriers by 4 kJ/mol (6%) on average, 13 of them by over 10, and by at most 26. Converging and vibrating the structures again in a triple-zeta basis on every atom moved 21 smaller cases' barriers by 1.2 kJ/mol (1.4%) on average, and by at most 4. The forces leave out the grid's response. Adding it, on a finer grid, moved 34 structures' free energies by 0.3 kJ/mol on average (0.4% of a typical barrier), and by at most 3.", "separate_reactants": {"about": "The zero of every level is the cluster alone at 1 mol/L, and the etchant together with its waters at 1 mol/L, each in the continuum.", "cluster": {"centre": "Si2", "centre's_charge": 1.71, "centre's_neighbours": [{"atoms": "Si2–O4", "group": "O(Si), which leaves", "length_ang": 1.625, "bond_order": 0.73, "charge": -1.02, "hydrogen_bonds_accepted": 0}, {"atoms": "Si2–O1", "group": "OH", "length_ang": 1.64, "bond_order": 0.77, "charge": -0.91, "hydrogen_bonds_accepted": 0, "angle_from_the_leaving_atom": 112}, {"atoms": "Si2–O3", "group": "OH", "length_ang": 1.645, "bond_order": 0.74, "charge": -0.92, "hydrogen_bonds_accepted": 0, "angle_from_the_leaving_atom": 105}, {"atoms": "Si2–H7", "group": "H", "length_ang": 1.468, "bond_order": 0.84, "charge": -0.21, "angle_from_the_leaving_atom": 110}], "highest_filled_eV": -11.179, "lowest_empty_eV": 0.828}, "etchant_with_its_waters": {"molecules": "OH⁻ + 3 H₂O", "highest_filled_eV": -9.85}}, "mechanism": "associative: the centre takes a new group, and the bond breaks afterwards", "lowest_path_found": [{"point": "the reactants' complex", "molecules": "Si₂H₅O₃⁻ + 4 H₂O", "free_energy_at_25_C_kJ_per_mol": {"ωB97M-V": -14.8, "PBE0-D3(BJ)": -17.7, "r²SCAN-D4": -21.5, "LC-ωPBE-D3(BJ)": -9.4, "CCSD(T)": -13.0, "ωB97M-V in C-PCM": -16.8}, "energy_without_thermal_terms_by_ωB97M-V_kJ_per_mol": -90.4, "centre": "Si2", "centre's_charge": 1.62, "centre's_neighbours": [{"atoms": "Si2–O4", "group": "O(Si), which leaves", "length_ang": 1.669, "bond_order": 0.65, "charge": -1.04, "hydrogen_bonds_accepted": 0}, {"atoms": "Si2–O1", "group": "OH", "length_ang": 1.658, "bond_order": 0.73, "charge": -0.96, "hydrogen_bonds_accepted": 0, "angle_from_the_leaving_atom": 107}, {"atoms": "Si2–O3", "group": "O", "length_ang": 1.59, "bond_order": 0.97, "charge": -1.09, "hydrogen_bonds_accepted": 2, "angle_from_the_leaving_atom": 111}, {"atoms": "Si2–H11", "group": "H", "length_ang": 1.484, "bond_order": 0.82, "charge": -0.25, "angle_from_the_leaving_atom": 105}]}, {"point": "saddle 1", "what": "Between the two ends of its descents, Si2–O8 forms.", "unstable_mode_per_cm": "130i", "that_mode_mostly_changes": ["Si2–O8"], "free_energy_at_25_C_kJ_per_mol": {"ωB97M-V": 36.7, "PBE0-D3(BJ)": 38.5, "r²SCAN-D4": 30.1, "LC-ωPBE-D3(BJ)": 44.9, "CCSD(T)": 41.1, "ωB97M-V in C-PCM": 26.4}, "energy_without_thermal_terms_by_ωB97M-V_kJ_per_mol": -35.6, "centre": "Si2", "centre's_charge": 1.64, "centre's_neighbours": [{"atoms": "Si2–O4", "group": "O(Si), which leaves", "length_ang": 1.678, "bond_order": 0.64, "charge": -1.04, "hydrogen_bonds_accepted": 0}, {"atoms": "Si2–O1", "group": "OH", "length_ang": 1.651, "bond_order": 0.74, "charge": -0.93, "hydrogen_bonds_accepted": 0, "angle_from_the_leaving_atom": 100}, {"atoms": "Si2–O3", "group": "OH", "length_ang": 1.651, "bond_order": 0.74, "charge": -0.93, "hydrogen_bonds_accepted": 0, "angle_from_the_leaving_atom": 100}, {"atoms": "Si2–O8", "group": "OH", "length_ang": 2.478, "bond_order": 0.19, "charge": -0.91, "hydrogen_bonds_accepted": 2, "angle_from_the_leaving_atom": 175}, {"atoms": "Si2–H11", "group": "H", "length_ang": 1.468, "bond_order": 0.82, "charge": -0.24, "angle_from_the_leaving_atom": 100}]}, {"point": "intermediate 1", "what": "an adduct", "molecules": "Si₂H₇O₄⁻ + 3 H₂O", "free_energy_at_25_C_kJ_per_mol": {"ωB97M-V": 5.5, "PBE0-D3(BJ)": 11.8, "r²SCAN-D4": 4.9, "LC-ωPBE-D3(BJ)": 13.5, "CCSD(T)": 7.2, "ωB97M-V in C-PCM": 0.9}, "energy_without_thermal_terms_by_ωB97M-V_kJ_per_mol": -78.8, "centre": "Si2", "centre's_charge": 1.62, "centre's_neighbours": [{"atoms": "Si2–O4", "group": "O(Si), which leaves", "length_ang": 1.778, "bond_order": 0.53, "charge": -1.05, "hydrogen_bonds_accepted": 0}, {"atoms": "Si2–O1", "group": "OH", "length_ang": 1.793, "bond_order": 0.53, "charge": -0.91, "hydrogen_bonds_accepted": 1, "angle_from_the_leaving_atom": 177}, {"atoms": "Si2–O3", "group": "OH", "length_ang": 1.705, "bond_order": 0.66, "charge": -0.9, "hydrogen_bonds_accepted": 1, "angle_from_the_leaving_atom": 90}, {"atoms": "Si2–O6", "group": "OH", "length_ang": 1.703, "bond_order": 0.65, "charge": -0.89, "hydrogen_bonds_accepted": 1, "angle_from_the_leaving_atom": 89}, {"atoms": "Si2–H11", "group": "H", "length_ang": 1.491, "bond_order": 0.8, "charge": -0.26, "angle_from_the_leaving_atom": 91}]}, {"point": "saddle 2", "what": "Between the two ends of its descents, Si2–O4 breaks.", "unstable_mode_per_cm": "155i", "that_mode_mostly_changes": ["Si2–O4"], "free_energy_at_25_C_kJ_per_mol": {"ωB97M-V": 16.7, "PBE0-D3(BJ)": 20.8, "r²SCAN-D4": 14.1, "LC-ωPBE-D3(BJ)": 24.8, "CCSD(T)": 19.8, "ωB97M-V in C-PCM": 17.0}, "energy_without_thermal_terms_by_ωB97M-V_kJ_per_mol": -60.6, "centre": "Si2", "centre's_charge": 1.65, "centre's_neighbours": [{"atoms": "Si2–O4", "group": "O(Si), which leaves", "length_ang": 2.274, "bond_order": 0.24, "charge": -1.03, "hydrogen_bonds_accepted": 2}, {"atoms": "Si2–O1", "group": "OH", "length_ang": 1.696, "bond_order": 0.66, "charge": -0.95, "hydrogen_bonds_accepted": 0, "angle_from_the_leaving_atom": 175}, {"atoms": "Si2–O3", "group": "OH", "length_ang": 1.655, "bond_order": 0.74, "charge": -0.94, "hydrogen_bonds_accepted": 0, "angle_from_the_leaving_atom": 86}, {"atoms": "Si2–O6", "group": "OH", "length_ang": 1.668, "bond_order": 0.71, "charge": -0.92, "hydrogen_bonds_accepted": 0, "angle_from_the_leaving_atom": 82}, {"atoms": "Si2–H11", "group": "H", "length_ang": 1.472, "bond_order": 0.8, "charge": -0.25, "angle_from_the_leaving_atom": 80}], "other_imaginary_modes_counted_as_real_per_cm": ["15i"]}, {"point": "the products' complex", "molecules": "SiH₄O₃ + SiH₃O⁻ + 3 H₂O", "free_energy_at_25_C_kJ_per_mol": {"ωB97M-V": -13.0, "PBE0-D3(BJ)": -18.2, "r²SCAN-D4": -23.6, "LC-ωPBE-D3(BJ)": -7.1, "CCSD(T)": -10.7, "ωB97M-V in C-PCM": -20.4}, "energy_without_thermal_terms_by_ωB97M-V_kJ_per_mol": -91.1, "centre": "Si2", "centre's_charge": 1.65, "centre's_neighbours": [{"atoms": "Si2–O4", "group": "O(Si), which leaves", "length_ang": 3.515, "bond_order": 0, "charge": -1.03, "hydrogen_bonds_accepted": 3}, {"atoms": "Si2–O1", "group": "OH", "length_ang": 1.646, "bond_order": 0.76, "charge": -0.95, "hydrogen_bonds_accepted": 0}, {"atoms": "Si2–O3", "group": "OH", "length_ang": 1.637, "bond_order": 0.79, "charge": -0.96, "hydrogen_bonds_accepted": 0}, {"atoms": "Si2–O6", "group": "OH", "length_ang": 1.649, "bond_order": 0.75, "charge": -0.95, "hydrogen_bonds_accepted": 0}, {"atoms": "Si2–H11", "group": "H", "length_ang": 1.471, "bond_order": 0.87, "charge": -0.21}]}], "barrier": {"at_25_C_kJ_per_mol": {"ωB97M-V": 51.5, "PBE0-D3(BJ)": 56.2, "r²SCAN-D4": 51.6, "LC-ωPBE-D3(BJ)": 54.3, "CCSD(T)": 54.0, "ωB97M-V in C-PCM": 43.2}, "range_over_the_methods_kJ_per_mol": 13.0, "that_range_as_percent_of_ωB97M-V's_barrier": 25, "by_ωB97M-V_it_runs": "from the reactants' complex to saddle 1", "its_parts_by_ωB97M-V_kJ_per_mol": {"energy_in_a_vacuum": 45.4, "the_continuum": 9.5, "zero_point_energy": -5.3, "thermal_enthalpy": -2.5, "minus_T_times_entropy": 4.4}, "the_same_rise_by_the_structures'_B3LYP-D4_kJ_per_mol": 59.7}, "rates": [{"celsius": 25, "barrier_by_ωB97M-V_kJ_per_mol": 51.5, "log10_of_the_rate_per_second_with_1_mol_per_L_of_etchant": {"ωB97M-V": 3.8, "PBE0-D3(BJ)": 3.0, "r²SCAN-D4": 3.8, "LC-ωPBE-D3(BJ)": 3.3, "CCSD(T)": 3.3, "ωB97M-V in C-PCM": 5.2}, "log10_of_the_dilute_rate_constant_from_the_separate_reactants_by_ωB97M-V_L_per_mol_s": 6.4}, {"celsius": 80, "barrier_by_ωB97M-V_kJ_per_mol": 52.1, "log10_of_the_rate_per_second_with_1_mol_per_L_of_etchant": {"ωB97M-V": 5.2, "PBE0-D3(BJ)": 4.5, "r²SCAN-D4": 5.1, "LC-ωPBE-D3(BJ)": 4.5, "CCSD(T)": 4.8, "ωB97M-V in C-PCM": 6.4}}], "net_reaction": {"about": "That bond's reaction with the neutral reagent, between separate molecules in the continuum with no explicit water, each at 1 mol/L but for water, which is pure. Against eight measured equilibria, ωB97M-V's net reactions are 28 kJ/mol (109%) too favourable for the four in which HF replaces a borate's OH, and 6 (47%) off on average for the rest.", "smiles": "O + O[SiH](O)O[SiH3] >> O[SiH3] + O[SiH](O)O", "free_energy_at_25_C_kJ_per_mol": {"ωB97M-V": 4.3, "PBE0-D3(BJ)": 4.6, "r²SCAN-D4": 3.9, "LC-ωPBE-D3(BJ)": 5.9, "CCSD(T)": 6.7, "ωB97M-V in C-PCM": 4.9}, "energy_without_thermal_terms_by_ωB97M-V_kJ_per_mol": 18.8}, "starts_in_the_search": 9763, "series": ["Si–OSiH₃, with OH or H on the centre, in which what changes is the number of H groups on the centre", "SiH(OH)₂–OSiH₃ with each etchant"], "structures_ang": {"the separate cluster": ["O -1.277 1.884 0.457", "Si -0.528 0.517 0.965", "O -1.491 -0.809 0.823", "O 0.790 0.180 0.076", "Si 1.501 -0.727 -1.105", "H -1.636 1.933 -0.444", "H -0.141 0.790 2.353", "H -2.372 -0.798 1.228", "H 2.922 -0.323 -1.189", "H 0.829 -0.480 -2.403", "H 1.403 -2.166 -0.761"], "the reactants' complex": ["O -1.035 -1.164 1.444", "Si 0.519 -1.493 0.966", "O 1.525 -0.269 1.109", "O 0.442 -2.011 -0.618", "Si -0.653 -2.342 -1.793", "O 1.705 1.271 -1.003", "O 0.796 1.852 2.474", "O -1.660 1.493 1.250", "O -0.927 1.812 -1.412", "H -1.329 -0.219 1.371", "H 0.912 -2.691 1.747", "H 1.670 0.646 -0.207", "H -1.599 -3.401 -1.358", "H -1.436 -1.131 -2.150", "H 0.082 -2.810 -2.993", "H 2.112 0.756 -1.715", "H 1.120 1.038 1.971", "H 1.317 2.590 2.125", "H -1.459 1.651 0.297", "H -0.834 1.764 1.717", "H -1.307 1.064 -1.897", "H 0.039 1.595 -1.327"], "saddle 1": ["O -0.740 1.330 0.683", "Si -1.358 0.167 -0.313", "O -0.339 -0.411 -1.477", "O -2.357 1.120 -1.267", "Si -2.246 2.186 -2.504", "O 3.458 -0.358 1.069", "O 1.153 0.361 2.519", "O -0.072 -1.358 1.157", "O 1.742 -1.988 -0.460", "H -0.095 1.067 1.373", "H -2.353 -0.752 0.252", "H 0.403 -0.996 -1.212", "H -3.496 2.984 -2.551", "H -2.086 1.480 -3.802", "H -1.094 3.108 -2.328", "H 2.750 -0.044 1.673", "H 0.647 -0.444 2.106", "H 2.984 -0.985 0.480", "H -0.708 -1.987 1.522", "H 1.012 -1.889 0.270", "H 1.813 -2.932 -0.659", "H 0.981 0.341 3.471"], "intermediate 1": ["O -0.140 0.266 2.081", "Si -0.948 -0.452 0.651", "O -1.353 1.108 0.092", "O -1.676 -1.155 -0.812", "Si -1.433 -2.526 -1.646", "O 0.539 -1.166 0.230", "O 2.119 1.679 1.800", "O 0.926 2.592 -0.549", "O 1.649 0.231 -1.957", "H -0.757 0.725 2.669", "H -1.929 -1.162 1.519", "H -1.852 1.057 -0.737", "H -1.270 -3.713 -0.758", "H -2.613 -2.777 -2.519", "H -0.235 -2.467 -2.530", "H 1.229 -1.027 0.896", "H 1.277 1.164 1.962", "H 2.183 2.301 2.540", "H 1.460 2.409 0.257", "H 0.068 2.157 -0.339", "H 1.281 -0.365 -1.270", "H 1.475 1.122 -1.580"], "saddle 2": ["O -3.344 -1.740 0.582", "Si -1.871 -0.898 0.583", "O -0.977 -1.944 -0.336", "O 0.045 0.313 0.755", "Si 0.384 1.031 2.169", "O -2.409 0.498 -0.153", "O 1.795 -1.447 -0.244", "O 2.438 -0.065 -2.622", "O 0.697 1.676 -1.454", "H -3.738 -1.911 -0.286", "H -1.693 -0.909 2.044", "H -0.011 -1.797 -0.414", "H 0.785 0.058 3.230", "H 1.513 1.997 2.023", "H -0.775 1.799 2.715", "H -1.710 1.163 -0.230", "H 1.297 -0.708 0.197", "H 2.116 -1.052 -1.084", "H 3.316 0.346 -2.625", "H 1.827 0.635 -2.273", "H -0.128 1.780 -1.951", "H 0.442 1.174 -0.625"], "the products' complex": ["O -2.756 -0.307 -0.116", "Si -2.079 0.392 -1.444", "O -0.913 -0.560 -2.087", "O 1.003 -0.928 -0.392", "Si 2.294 -1.880 -0.574", "O -1.484 1.889 -1.090", "O -0.086 1.428 2.668", "O -0.799 -1.085 1.576", "O 0.940 1.613 0.135", "H -2.110 -0.628 0.575", "H -3.157 0.577 -2.428", "H -0.122 -0.761 -1.477", "H 3.574 -1.107 -0.612", "H 2.436 -2.871 0.537", "H 2.243 -2.673 -1.842", "H -0.587 1.914 -0.667", "H -0.854 2.016 2.718", "H 0.326 1.620 1.791", "H -0.079 -1.104 0.883", "H -0.611 -0.263 2.080", "H 1.735 2.084 -0.155", "H 1.085 0.632 -0.080"]}, "run_times": ["search by a learned potential (OrbMol-v2) plus a model of solvation, 3 runs (11 to 22 atoms): 52 to 1,423 s each on 16 vCPUs (AMD EPYC).", "convergence of saddles, with the descents to their ends, by B3LYP-D4 in C-PCM water, in PySCF, 2 runs (22 atoms): 401 to 455 s each on 8 vCPUs (AMD EPYC, Intel Xeon).", "relaxation of the lowest candidates by B3LYP-D4 in C-PCM water, in PySCF, 3 runs (22 atoms): 200 to 340 s each on 8 vCPUs (Intel Xeon).", "vibrations by B3LYP-D4 in C-PCM water, in PySCF, 5 runs (22 atoms): 376 to 475 s each on 16 vCPUs (AMD EPYC).", "relaxation of the lowest candidates by B3LYP-D4 in C-PCM water, in PySCF, 5 runs (3 to 11 atoms): 17 to 135 s each on 4 vCPUs (AMD EPYC).", "vibrations by B3LYP-D4 in C-PCM water, in PySCF, 5 runs (3 to 11 atoms): 7 to 135 s each on 4 vCPUs (AMD EPYC).", "search by a learned potential (OrbMol-v2) plus a model of solvation, 3 runs (3 to 8 atoms): 10 to 155 s each on 4 vCPUs (AMD EPYC).", "def2-TZVPD single points in PySCF, in four functionals in SMD water, and in ωB97M-V also in C-PCM and a vacuum, 10 runs (3 to 22 atoms): 18 to 548 s each on 4 vCPUs (AMD EPYC, Intel Xeon)."]}